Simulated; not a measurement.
{"property": "adsorption energy", "adsorbate": "Hacac", "adsorbate_name": "acetylacetone (enol)", "adsorbate_formula": "C5H8O2", "surface": "Mo(110), with half a layer of O in threefold hollows (2×1)", "series": ["Adsorption of the β-diketones on Mo(110), with half a layer of O in threefold hollows (2×1), changing the end groups", "Adsorption of Hacac on metals with adsorbed O, changing the metal, with its usual cover of O", "Adsorption of Hacac on the metals, nitrides and oxides that meet in selective deposition, changing the surface"], "definition": "The energy of the slab with one adsorbate, less those of the relaxed clean slab and the free adsorbate, so that a negative one means binding. It has no zero-point, thermal or spin–orbit term.", "method": "Plane-wave PAW DFT, with a dipole correction and Gaussian smearing of 0.2 eV, extrapolated to none. r²SCAN+rVV10 relaxed the slabs at a cutoff of 570 eV with a Γ-centred 3×3 mesh. rev-vdW-DF2 and vdW-DF2 each relaxed the lowest structure and its references again, with no search of its own (so a looser form may be lower in it) and with the slab scaled to its own lattice, at 510 eV (570 for vdW-DF2). The free adsorbate is in a box, at Γ with 0.01 eV of smearing, relaxed from a conformer that the learned potential OrbMol chose. The DFT code's cutoffs are the middle of a smooth edge, and its single points have its search for lower electronic states. The slab's runs have no spin.", "slab": "The slab was cut from the bulk crystal, with 4 atomic layers. The lowest 2 are held at the bulk's places. Its cell has 64 Mo and 8 O, and one adsorbate on one side, which is 0.89 per nm².", "search": "The learned potential PET-MAD with D3 and another learned potential proposed poses from 240 starts and 72 further moves. DFT took a few steps in 13 trials, and went on to relax 6. The search was for the whole molecule, and didn't look for its reactions, whose products may lie much lower. Starts were put in contact, so a barrier may lie between the gas and a structure here.", "known_errors": "This sort of face wasn't checked against measurements. On others r²SCAN+rVV10 mostly bound small adsorbates too strongly, with mean errors of 23% for atoms, radicals and CO on bare metals, 31% for other molecules there and 41% on bare conducting compounds. Against the RPA on its own structures, on Cu, Ru, Mo and TiN, r²SCAN+rVV10 bound molecules more strongly by 0.42 eV on average (44%, in 38 cases), and atoms and radicals by 0.45 eV (12%, in 17). rev-vdW-DF2 did so by 21% and 13%. In 70 random cases, two searches that were at least as thorough as this one differed by over 0.05 eV in five (by up to 1.2 eV, or about 50%), and in a sixth only one of them found a minimum with the molecule whole. So a lower structure is missed in a few per cent or more. In 25 cases, 1.3 to 2 times the area moved the energy by 0.02 eV on average (1%), and 0.19 at most. On ten metallic faces two more held layers moved CO's and O's energies by 0.06 eV on average (2%), and by 0.13 at most.", "notes": ["The pattern of O is borrowed from W(110)."], "adsorption_energy_eV": {"r²SCAN+rVV10": -1.28, "rev-vdW-DF2": -1.06, "vdW-DF2": -0.9}, "agreement": "The 3 functionals agree on the sign. They span 0.38 eV, or 30% of r²SCAN+rVV10's value.", "lower_product_from_another_start": {"about": "So in r²SCAN+rVV10 the whole adsorbate is at best metastable. The barrier to this wasn't calculated and may be high, and other products may lie lower.", "binding": "It is split into C5H7O2 (bonded to the surface's Mo) and H (bonded to the surface's Mo). Within the adsorbate 1 O–H bond opened.", "energy_from_the_same_zero_eV": {"r²SCAN+rVV10": -2.79, "rev-vdW-DF2": -2.4, "vdW-DF2": -1.93}}, "log10_of_the_desorption_rate_per_s": {"about": "Only an estimate, which takes the binding energy for the barrier. Its prefactor of 1e16 per second is assumed, and could be off by two or three powers of ten. Each 0.1 eV of error in the energy is about another, and r²SCAN+rVV10 mostly binds too strongly, so the true rate is probably higher, and may lie outside the range. A reaction may come first.", "150 °C": {"r²SCAN+rVV10": 1, "range_over_the_functionals": [1, 5]}, "300 °C": {"r²SCAN+rVV10": 5, "range_over_the_functionals": [5, 8]}}, "in_r²SCAN+rVV10": {"geometry": {"about": "A bond here is a distance within 0.4 Å of the sum of two covalent radii, or 0.3 Å with H.", "binding": "1 of its O is bonded to 2 Mo of the surface. It donates 1 hydrogen bond.", "bonds_to_the_surface": {"adsorbate O (which had bonds to 1 C) to surface Mo (which had 1 O among its neighbours)": {"ang": [2.25], "bond_index_ICOBI": [0.26]}, "adsorbate O (which had bonds to 1 C) to surface Mo (which had 2 O among its neighbours)": {"ang": [2.27], "bond_index_ICOBI": [0.22]}}, "hydrogen_bonds_ang": [{"adsorbate O–H···O": 1.51}], "height_of_its_lowest_O_over_the_outermost_O_ang": 0.76, "its_most_changed_bonds_free_and_adsorbed_ang": {"C–O": [[1.254, 1.289], [1.312, 1.296]], "O–H": [[1.036, 1.015]], "C–C": [[1.426, 1.407], [1.376, 1.387], [1.501, 1.491], [1.486, 1.49]]}, "largest_move_in_the_slab_but_for_H_ang": {"Mo": 0.13}, "shortest_distance_to_its_periodic_images_ang": 4.71}, "parts_of_the_energy_eV": {"straining_the_slab": 0.16, "straining_the_adsorbate": 0.91, "between_its_periodic_images_without_the_slab": 0.01, "joining_the_two_in_those_shapes": -2.36}, "rVV10's_term_within_the_whole_eV": -0.52, "bader_charges_e": {"net_on_the_adsorbate's_atoms": 0.04, "at_its_closest_bonds_before_and_after": {"surface Mo (which had 1 O among its neighbours)": [0.37, 0.58], "adsorbate O (which had bonds to 1 C)": [-1.2, -1.25], "surface Mo (which had 2 O among its neighbours)": [0.62, 0.75]}}, "dipole_of_the_free_adsorbate_debye": 3.12, "work_function_clean_and_covered_eV": [5.17, 3.76], "d_band_centre_of_the_clean_site_from_the_fermi_level_eV": {"Mo": -0.37}, "other_relaxed_structures": [{"binding": "1 of its O is bonded to 2 Mo of the surface.", "closest_bonds": ["adsorbate O (which had bonds to 1 C) to surface Mo (which had 1 O among its neighbours), 2.22 Å", "adsorbate O (which had bonds to 1 C) to surface Mo (which had 2 O among its neighbours), 2.44 Å"], "energy_from_the_same_zero_eV": -1.21}, {"binding": "1 of its O is bonded to 3 Mo of the surface; 1 of its C is bonded to 1 O of the surface. It donates 1 hydrogen bond.", "closest_bonds": ["adsorbate O (which had bonds to 1 C) to surface Mo (which had 1 O among its neighbours), 2.10 Å", "adsorbate C (which had bonds to 2 C and 1 O) to surface O (which had bonds to 3 Mo), 1.49 Å"], "energy_from_the_same_zero_eV": -1.15}], "structure": {"about": "In Å, from the slab's nearest atom, with z along the outward normal.", "cell_ang": [[10.891, 0.0, 0.0], [-3.63, 10.268, 0.0], [0.0, 0.0, 29.0]], "adsorbate": ["C 3.14 2.97 2.43", "C 1.85 2.42 1.92", "O 1.86 1.89 0.74", "C 0.72 2.55 2.75", "C -0.50 1.90 2.81", "C -1.53 2.37 3.79", "O -0.90 0.86 2.16", "H 3.42 3.85 1.84", "H 3.94 2.25 2.28", "H 3.06 3.24 3.48", "H 0.88 3.25 3.56", "H -1.91 1.52 4.36", "H -1.15 3.13 4.46", "H -2.37 2.77 3.22", "H -0.34 0.55 1.37"], "nearest_atoms_of_the_slab": ["O 0.00 0.00 0.00", "Mo 3.14 1.73 -1.10", "Mo 0.55 1.71 -1.10", "O 3.66 5.18 -0.03", "O 4.62 2.64 0.00", "O -0.92 2.64 -0.02", "Mo -1.43 -0.78 -1.24", "Mo 2.22 4.40 -1.25", "Mo 1.42 -0.91 -1.16", "Mo 5.07 4.24 -1.16", "Mo -2.32 1.79 -1.22", "O 5.47 0.05 -0.02", "O 0.91 -2.53 -0.03", "Mo -0.38 4.25 -1.16"]}}, "as_the_other_functionals_relaxed_it": {"rev-vdW-DF2": {"lattice_longer_by_percent": 0.1, "bond_from_its_O_to_Mo_ang": 2.24}, "vdW-DF2": {"lattice_longer_by_percent": 2.7, "bond_from_its_O_to_Mo_ang": 2.36}}, "orbital_levels_from_the_vacuum_eV": {"about": "An empty level within 1.2 eV of the vacuum is left out.", "r²SCAN+rVV10": {"free_adsorbate": {"highest_filled": -6.14, "lowest_empty": -2.11}}}, "runs_below": "They are those on the slab with its adsorbate, and any that ran out of memory. The references' had like inputs, and are left out with their warnings. The first steps were stopped after six on purpose, which the DFT code can call a failure.", "run_times": ["relaxations with a learned potential, and not DFT, 2 runs (87 atoms): 1 to 58 s each on one shared H100.", "anneals by molecular dynamics, and relaxations with a learned potential, and not DFT (87 atoms): 53 s on one shared H100.", "search for poses with the learned potential PET-MAD-S 1.6.0 and D3 (87 atoms): 893 s on 16 vCPUs (AMD EPYC).", "r²SCAN+rVV10 first steps from several poses in the DFT code, 4 runs (87 atoms): 751 to 1,630 s each on 8 vCPUs (AMD EPYC).", "r²SCAN+rVV10 relaxation, 5 runs (87 atoms): 521 to 891 s each on 8 vCPUs (AMD EPYC, Intel Xeon).", "r²SCAN+rVV10 single point, 6 runs (87 atoms): 176 to 327 s each on 16 vCPUs (AMD EPYC).", "run in the DFT code that needed more memory, 3 runs: 124 to 353 s each on 8 vCPUs (AMD EPYC).", "rev-vdW-DF2 relaxation, 2 runs (87 atoms): 326 to 687 s each on 8 vCPUs (AMD EPYC).", "rev-vdW-DF2 single point, 2 runs (87 atoms): 68 to 71 s each on 16 vCPUs (AMD EPYC).", "vdW-DF2 relaxation, 2 runs (87 atoms): 356 to 398 s each on 16 vCPUs (AMD EPYC).", "vdW-DF2 single point, 2 runs (87 atoms): 59 to 66 s each on 16 vCPUs (AMD EPYC)."]}